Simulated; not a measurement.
{"formula": "Y3RhGa3Si2", "space_group": "P-62m", "property": "relaxed structure and formation energy", "method": {"name": "r²SCAN", "program": "dft", "known_error": "On alloys and other crystals with few anions or none in our tests, it missed measured formation enthalpies by 0.05 eV per atom and volumes by 1.5% on average. Its competing phases and elements may have used any of our builds. Put on one zero, their energies agreed within 0.13 meV per atom in nine of ten, but about one magnetic run in fifty ended in another state."}, "notes": ["A learned potential took the relaxation's first steps, and DFT finished it. No distortion of lower symmetry was looked for, except any that an order of spins or orbitals brings, so the crystal may be unstable against one.", "The hull is built from a list of measured and predicted phases of these elements, in the same method. Most of those were relaxed by a learned potential and then loosely by DFT, which in a few left the potential's cell as it was.", "In our tests the cohesive energies of 22 transition metals missed by 0.4 eV per atom on average, and a compound carries its elements' errors in proportion.", "The states at the Fermi level are averaged over about 0.1 eV.", "The formation energy is relative to hcp Y (ferromagnetic in r²SCAN, unlike the real metal; the moments lower that metal by about 40 meV per Y atom), fcc Rh, α-Ga and diamond Si.", "Our list of phases has no other structure of this formula, so none was compared."], "values": {"formation_energy_eV_per_atom": -0.852, "energy_above_hull_meV_per_atom": 66, "cohesive_energy_eV_per_atom": 4.81, "band_gap_eV": 0.0, "states_at_fermi_level_per_eV_per_atom": 0.22, "unenhanced_sommerfeld_coefficient_mJ_per_K2_per_mol_of_atoms": 0.52, "density_g_per_cm3": 6.14, "volume_Å3_per_atom": 19.07, "magnetic_order": "none", "dimensions_of_bonding": 3, "is_polar": false, "nearest_neighbours_Å": {"Rh–Ga": 2.66, "Ga–Si": 2.68, "Y–Rh": 2.84}, "neighbours": {"Y": "1 Rh at 2.84 Å, 4 Si at 2.95 Å, 6 Ga (2 at 3.19 and 4 at 3.24 Å) and 4 Y at 3.59 Å", "Rh": "6 Ga at 2.66 Å and 3 Y at 2.84 Å", "Ga": "2 Rh at 2.66 Å, 2 Si at 2.68 Å, 2 Ga at 2.82 Å and 6 Y (2 at 3.19 and 4 at 3.24 Å)", "Si": "3 Ga at 2.68 Å and 6 Y at 2.95 Å"}, "shortest_distances_of_other_pairs_Å": {"Si–Si": 3.96}, "lowest_mixture_of_other_formulas": [{"formula": "YGa2", "space_group": "P6/mmm", "share_of_atoms": 0.5, "formation_energy_eV_per_atom": -0.773, "structure_is_from": "the Materials Project"}, {"formula": "YRh2Si2", "space_group": "I4/mmm", "share_of_atoms": 0.278, "formation_energy_eV_per_atom": -1.194, "structure_is_from": "the Materials Project"}, {"formula": "YSi", "space_group": "Cmcm", "share_of_atoms": 0.222, "formation_energy_eV_per_atom": -0.9, "structure_is_from": "the Materials Project"}], "energy_above_that_mixture_meV_per_atom": 66}, "structure": {"cell": {"a": 6.867, "c": 4.202}, "sites": [["Y", "3f", 0.4132, 0, 0], ["Rh", "1a", 0, 0, 0], ["Ga", "3g", 0.7633, 0, 0.5], ["Si", "2d", "1/3", "2/3", 0.5]], "relaxed_in": "r²SCAN", "before_relaxation": {"source": "a calculated one from the Alexandria database", "space_group": "P-62m", "cell": {"a": 6.913, "c": 4.205}, "sites": [["Y", "3f", 0.4134, 0, 0], ["Rh", "1a", 0, 0, 0], ["Ga", "3g", 0.7619, 0, 0.5], ["Si", "2d", "1/3", "2/3", 0.5]]}}, "notes_on_the_results": {"notes": ["No lower state came from starting with parallel spins."]}, "run_times": {"relaxation_and_ground_state": ["The learned potential PET-MAD, first guess at the structure, which DFT may not use (9 atoms): 9 s on 4 vCPUs (AMD EPYC).", "r²SCAN single point, 5 runs (9 atoms): from 9 s (225 k-points, light settings) to 16 s (588 k-points) on 4 vCPUs (AMD EPYC), summing to 64 s.", "r²SCAN relaxation (9 atoms, 324 k-points, 5 steps): 22 s on 4 vCPUs (AMD EPYC).", "r²SCAN single point with band energies (9 atoms, 360 k-points, bands at 134 k-points): 10 s on 16 vCPUs (AMD EPYC).", "Together these used 9.0 vCPU-minutes."]}}